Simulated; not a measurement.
{"formula": "NaLi2CuBr4", "space_group": "I-42m", "property": "point defect", "of": {"defect": "Cu vacancy"}, "method": {"name": "r²SCAN+rVV10 supercell at one k-point, searched from several starting structures in PBEsol, corrected for its size, and set against HSE06's band edges", "program": "VASP 6.6.1, with our DFT code for the band edges and the permittivity, and pydefect 0.10.1 for the correction"}, "notes": ["Charges from +1 to −1 were calculated, in a supercell of 48 atoms whose images lie 11.1 Å apart. There, at one mean-value k-point, away from Γ, VASP relaxed six defect structures with PBEsol, and then, with r²SCAN+rVV10, the best at each charge that the defect held. A relaxation stops, often at its first step in the second functional, once it is predicted to gain under 4 meV more in the first or 8 meV in the second, and that gain is counted. One that runs out of steps may have up to 50 meV left. The size correction (after Kumagai and Oba) uses a static permittivity of 4.7.", "The remaining notes are on the crystal's structure and ground state.", "r²SCAN binds monovalent Cu in halides too weakly against divalent Cu and the metal, by 0.3 to 0.5 eV for each Cu atom in our tests against measurement. So it makes the real CuCl, CuBr and CuI unstable, and halides with less Cu too stable.", "r²SCAN+rVV10 puts Cu's and Ag's filled d levels too high, so such a compound's gap is typically 1 to 2 eV too narrow, and can close."], "caution": "Some of these results are doubtful; see the notes after them.", "values": {"stable_charges": null, "transition_levels": null, "formation_energy_with_fermi_level_at_valence_band_top_eV": null, "formation_energy_with_fermi_level_in_mid_gap_eV": null}, "structure": {"cell": {"a": 6.039, "c": 11.353}, "sites": [["Na", "2a", 0, 0, 0], ["Li", "4d", 0, 0.5, 0.25], ["Cu", "2b", 0, 0, 0.5], ["Br", "8i", 0.2263, 0.2263, 0.3675]], "relaxed_in": "r²SCAN+rVV10", "starting_structure": "a calculated one from the Alexandria database"}, "ground_state": {"method": "r²SCAN+rVV10", "program": "our DFT code", "energy_above_hull_meV_per_atom": 66, "magnetic_order": "none"}, "notes_on_the_results": {"notes": ["The band edges are HSE06's, by our DFT code, 4.0 eV apart. Aligned by the mean electrostatic potential, HSE06's valence-band top lies 1.13 eV below r²SCAN+rVV10's, and its conduction-band bottom 0.26 eV above r²SCAN+rVV10's, whose gap is 2.64 eV with the supercell's settings. Unless it is said below, a deep level stays put while those edges move, so its depth changes by that edge's shift.", "The defect's levels aren't settled, since at a charge of +1 the whole cell rearranged. Started from the same rearrangement, the perfect supercell gains nothing that matters in PBEsol, so the rearrangement is the defect's own, and reaches too far for this cell.", "The study goes on without counting those runs of the defect, so none of the numbers below is settled. That leaves no calculated state at a charge of +1, though one there may be stable. It may lie far lower, so any formation energy below may be far too high, and any charge beyond those that were calculated is a guess. As the Fermi level rises through the gap, the defect's charge goes from 0 to −1. (0/−1) lies 1.13 eV above the valence-band top and 2.90 eV below the conduction-band bottom: its hole traps itself on a single Cu (one with 4 Br neighbours). That comes from the closed shell's own orbital, counted from the band edge, which avoids the self-interaction that spreads such a carrier. This level moves with that edge, so HSE06's shift is no part of its depth.", "At a charge of −1, its 4 nearest Br (at first 2.45 Å away) move about 0.05 Å outwards. At a charge of 0 the defect has the trapped hole. 86% of its orbital is on one Cu. The Cu's 4 bonds to Br, of 2.44 Å, shorten by 0.02 Å.", "Formation energy, not settled: −0.42 eV with the Fermi level in mid-gap (0.47 eV at the valence-band top and −2.43 eV at the conduction-band bottom), with a chemical potential, counted from the element at 0 K, of 0.00 eV for Cu, in equilibrium with elemental Cu and solid Cu₃Br₄ from OQMD. By these energies the crystal can't form from Br₂ at 1000 K and 1 bar (−1.08 eV for Br), so, of the growths that its competing phases allow, the one that needs the least of that gas is taken, whether or not it is the best. Where the energy is below zero, the defect would form until it had moved the Fermi level. These energies put the crystal 66 meV per atom above its competing phases of other formulas, so it is taken as level with them, which narrows the chemical potentials' range or fixes them.", "At a charge of 0 the defect can capture an electron from the conduction-band bottom, which frees 2.90 eV. Its luminescence isn't settled, since its levels aren't, so these numbers are only for information. The atoms then move, by 3.8 amu^½ Å in mass-weighted distance, and give 0.41 eV to phonons, so the emission peaks at 2.49 eV. Of that relaxation, 0.19 eV is the correction for the cell's size, mostly for the ions' polarisation beyond it. The motion and its forces are only those within the cell. By the forces that set off that motion, the phonons' mean energy is 32 meV, and so the Huang–Rhys factor is 13. That makes the band 0.27 eV wide at half its height in the cold, and 0.36 eV at 300 K. The two states' parabolas cross 3.8 eV up, which is the classical barrier to capture without light. Any error in HSE06's gap passes into these energies.", "At a charge of +1 at least one starting structure didn't settle, or rearranged the whole cell, and is left out."], "on_the_method": {"known_error": "This sort of defect wasn't checked systematically, but donors' levels deeper than 0.1 eV were 0.4 eV from measured ones on average, and anion vacancies' 0.6 eV; formation energies were 0.5 eV off for Schottky and Frenkel pairs, nearly all in halides, and a like calculation of neutral oxygen vacancies was 0.8 eV off."}}, "run_times": {"this_property": ["Our DFT code, r²SCAN single point, 2 runs (8 atoms): 10 s (75 k-points) and 13 s (200 k-points) on 4 vCPUs (Intel Xeon).", "Our DFT code, r²SCAN single point with band energies, 3 runs (8 atoms): from 11 s (75 k-points, bands at 3 k-points) to 16 s (75 k-points, bands at 49 k-points) on 4 vCPUs (Intel Xeon), summing to 40 s.", "Our DFT code, HSE06 single point (8 atoms, 75 k-points): 33 s on 16 vCPUs (Intel Xeon).", "Our DFT code, r²SCAN DFPT Γ-point phonons, permittivity and Born charges with their ground state (8 atoms, 75 k-points, further k-points of its own for the field's response): 25 s on 16 vCPUs (Intel Xeon).", "pydefect, finite-size charge corrections, 9 runs: 2 s each on 4 vCPUs (Intel Xeon), summing to 18 s.", "Its runs, timed or not, include those on the perfect crystal, and any on an element, but not those behind its hull of competing phases."]}}